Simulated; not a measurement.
{"formula": "WRh5Pt2", "space_group": "I4/mmm", "property": "relaxed structure and formation energy", "method": {"name": "r²SCAN", "program": "dft", "known_error": "On alloys and other crystals with few anions or none in our tests, it missed measured formation enthalpies by 0.05 eV per atom and volumes by 1.5% on average. Its competing phases and elements may have used one too. Put on one zero, their energies agreed within 0.13 meV per atom in nine of ten, but about one magnetic run in fifty ended in another state."}, "notes": ["A learned potential took the relaxation's first steps, and DFT finished it. No distortion of lower symmetry was looked for, except any that an order of spins or orbitals brings, so the crystal may be unstable against one.", "The values with spin–orbit coupling rest on a further run, with no atom moved. All the others leave it out.", "The hull is built from a list of measured and predicted phases of these elements, in the same method. Most of those were relaxed by a learned potential and then loosely by DFT, which in a few left the potential's cell as it was.", "In our tests the cohesive energies of 22 transition metals missed by 0.4 eV per atom on average, and a compound carries its elements' errors in proportion.", "The states at the Fermi level are averaged over about 0.1 eV.", "A label such as Rh1 counts that element's sites, in the structure's order.", "The formation energy is relative to bcc W, fcc Rh and fcc Pt.", "Our list of phases has no other structure of this formula, so none was compared."], "values": {"formation_energy_eV_per_atom": -0.213, "energy_above_hull_meV_per_atom": 0, "cohesive_energy_eV_per_atom": 6.03, "band_gap_eV": 0.0, "states_at_fermi_level_per_eV_per_atom": 0.63, "unenhanced_sommerfeld_coefficient_mJ_per_K2_per_mol_of_atoms": 1.49, "density_g_per_cm3": 15.79, "volume_Å3_per_atom": 14.31, "magnetic_order": "none", "formation_energy_with_spin_orbit_eV_per_atom": -0.206, "band_gap_with_spin_orbit_eV": 0.0, "states_at_fermi_level_with_spin_orbit_per_eV_per_atom": 0.68, "dimensions_of_bonding": 3, "is_polar": false, "nearest_neighbours_Å": {"Rh–Rh": 2.66, "W–Rh": 2.66, "Pt–Pt": 2.72}, "neighbours": {"W": "12 Rh (8 at 2.66 and 4 at 2.72 Å) [cuboctahedron]", "Rh1": "8 Rh at 2.66 Å and 4 W at 2.72 Å [cuboctahedron]", "Rh2": "2 W at 2.66 Å, 6 Rh (2 at 2.66 and 4 at 2.72 Å) and 4 Pt (2 at 2.75 and 2 at 2.85 Å) [cuboctahedron]", "Pt": "4 Pt at 2.72 Å and 8 Rh (4 at 2.75 and 4 at 2.85 Å) [cuboctahedron]"}, "shortest_distances_of_other_pairs_Å": {"W–W": 3.85, "W–Pt": 3.94}, "lowest_mixture_of_other_formulas": [{"formula": "WRh8", "space_group": "I4/mmm", "share_of_atoms": 0.375, "formation_energy_eV_per_atom": -0.15, "structure_is_from": "Alexandria"}, {"formula": "WRh2Pt6", "space_group": "P4_2/mnm", "share_of_atoms": 0.375, "formation_energy_eV_per_atom": -0.237, "structure_is_by_analogy": true}, {"formula": "WRh5", "space_group": "Cmmm", "share_of_atoms": 0.25, "formation_energy_eV_per_atom": -0.202, "structure_is_from": "Alexandria"}], "energy_above_that_mixture_meV_per_atom": -18}, "structure": {"cell": {"a": 3.848, "c": 15.469}, "sites": [["W", "2a", 0, 0, 0], ["Rh", "2b", 0, 0, 0.5], ["Rh", "8g", 0, 0.5, 0.1188], ["Pt", "4e", 0, 0, 0.2545]], "relaxed_in": "r²SCAN", "before_relaxation": {"source": "a guess, made by putting other elements into another crystal's structure, and relaxing or resizing it with learned potentials", "space_group": "I4/mmm", "cell": {"a": 3.851, "c": 15.507}, "sites": [["W", "2a", 0, 0, 0], ["Rh", "2b", 0, 0, 0.5], ["Rh", "8g", 0, 0.5, 0.1192], ["Pt", "4e", 0, 0, 0.2568]]}}, "notes_on_the_results": {"notes": ["The relaxed crystal is itself among the listed phases, one built by analogy with a form of ReRh₅Pt₂.", "No lower state came from starting with parallel or opposed spins."]}, "run_times": {"relaxation_and_ground_state": ["The learned potential PET-MAD, first guess at the structure, which DFT may not use (8 atoms): 14 s on 4 vCPUs (AMD EPYC).", "r²SCAN single point, 11 runs: from 9 s (8 atoms, 400 k-points, light settings) to 28 s (16 atoms, 196 k-points, spin-polarised, light settings) on 4 vCPUs (AMD EPYC), summing to 3.0 min.", "r²SCAN single point (16 atoms, 200 k-points, spin-polarised, light settings): 13 s on 16 vCPUs (AMD EPYC).", "r²SCAN relaxation (8 atoms, 400 k-points, 6 steps): 19 s on 4 vCPUs (AMD EPYC).", "r²SCAN single point with band energies (8 atoms, 400 k-points, bands at 172 k-points): 28 s on 4 vCPUs (AMD EPYC).", "r²SCAN single point with density of states (8 atoms, 243 k-points, 1,944-point k-mesh for the density of states): 17 s on 4 vCPUs (AMD EPYC).", "r²SCAN+SOC single point with density of states (8 atoms, 243 k-points, 1,944-point k-mesh for the density of states): 23 s on 16 vCPUs (AMD EPYC).", "Together these used 27 vCPU-minutes."]}}